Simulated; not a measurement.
{"formula": "CsKYb2Bi2", "space_group": "P4mm", "property": "refractive index and optical absorption", "method": {"name": "r²SCAN+rVV10 by independent particles, moved to HSE06's gap, without excitons, local fields, phonons or spin–orbit coupling", "program": "dft"}, "notes": ["The remaining notes are on the crystal's structure and ground state.", "r²SCAN binds trivalent Yb too weakly, by about 0.6 eV for each Yb atom beyond its usual error, and divalent YbCl₂ by 0.4, in our tests against measurement.", "r²SCAN puts ytterbium's filled 4f states too high, so the real gap may be much wider than r²SCAN's.", "With spin–orbit coupling a gap in r²SCAN+rVV10 is usually too narrow, so it needn't be nearer the real one than the gap without."], "caution": "Some of these results are doubtful; see the notes after them.", "structure": {"cell": {"a": 5.351, "c": 8.733}, "sites": [["Cs", "1a", 0, 0, 0], ["K", "1b", 0.5, 0.5, 0.2741], ["Yb", "2c", 0.5, 0, 0.6326], ["Bi", "1a", 0, 0, 0.4342], ["Bi", "1b", 0.5, 0.5, 0.8343]], "relaxed_in": "r²SCAN+rVV10", "starting_structure": "a calculated one from the Open Quantum Materials Database"}, "values": {"refractive_index_at_589_nm": null, "onset_of_direct_absorption_at_1_per_μm_eV": null}, "ground_state": {"method": "r²SCAN+rVV10", "program": "dft", "energy_above_hull_meV_per_atom": 13, "magnetic_order": "none"}, "notes_on_the_results": {"notes": ["The unshifted direct gap is under 0.15 eV. The dipoles grow as one over that gap, and a shift doesn't shrink them, so the absorption near the edge can be far too high. So none of the figures in these notes is given as a value.", "Optical spectrum by independent particles, in the DFT code with r²SCAN+rVV10, without excitons, local fields, phonons or spin–orbit coupling. Every transition is moved up by 1.24 eV, which makes the least direct gap 1.34 eV, as in HSE06. The band gap in HSE06 is 1.26 eV, and without phonons nothing is absorbed between the two.", "The transition across r²SCAN+rVV10's least direct gap, at M, is weak: its Kane energy 2|p|²/m is 0.02 eV, as a mean over polarisations (0.03 across c and 0.00 along c). That is summed over the 4 transitions within about 0.03 eV of the lowest. The first one at that point whose mean Kane energy is 1 eV or more lies 2.03 eV higher.", "Averaged over polarisations, absorption reaches 1 per μm (10⁴ cm⁻¹) at 1.36 eV, which is 0.09 eV above the band gap of 1.26 eV, and 10 per μm at 1.80 eV. At 589 nm (2.10 eV) it is 16 per μm.", "The polarisations' onsets lie close together: their spread, from where one reaches 1 per μm to where all do, is 0.06 eV.", "Up to 8 eV, the mean ε₂, smoothed by 0.1 eV, has peaks of 4.7 at 1.9 eV and 13 at 4.5 eV.", "With the ions held, the mean permittivity is 7.19 in the static limit, for a long-wave index of 2.68 and a birefringence of 0.132. At 589 nm the mean refractive index is 2.70 (2.71 across c and 2.70 along c), with a birefringence of 0.007. That photon's energy lies above the direct gap, so the index there is the real part of a complex one, and can change fast with the wavelength. The mean index doesn't rise from 656 nm to 486, where it is 2.93 and 2.57, so it has no Abbe number.", "Sunlight (AM1.5G) offers 37.1 mA/cm² above the band gap of 1.26 eV, of which a film 500 nm thick on a mirror, with no reflection at its front, absorbs 34.4 by direct transitions. With only the radiative loss of a perfect absorber with that gap, the film's efficiency would be 30.5%.", "The shift exceeds the gap that it corrects, so the strength of the absorption near the edge is uncertain. With Bi, spin–orbit coupling could lower the edge by anything from almost nothing to about 1.2 eV, and no value from this spectrum is corrected for that. If p, d or f levels of Bi form a band edge, spin–orbit coupling mixes them, which can brighten a weak or forbidden transition, though not one that parity forbids. r²SCAN+rVV10 misplaces the f levels of Yb, so the transitions from or to them are unreliable.", "The remaining notes are on the crystal's structure and ground state.", "Spin–orbit coupling takes the ground state's density of states at the Fermi level from 0.00 to 5.02 per eV per atom."], "on_the_method": {"known_error": "Our tests don't cover a spectrum that fails its checks."}}, "run_times": {"this_property": ["HSE06 single point with band energies (6 atoms, 75 k-points, bands at 5 k-points): 58 s on 16 vCPUs (AMD EPYC).", "r²SCAN+rVV10 single point with independent-particle optics (6 atoms, 128 k-points, 100 bands, k·p interpolation between the k-points): 37 s on 4 vCPUs (AMD EPYC).", "r²SCAN+rVV10 single point with independent-particle optics (6 atoms, 128 k-points, 1 k-point for the optics, 20 empty bands): 27 s on 4 vCPUs (AMD EPYC).", "Together these used 20 vCPU-minutes."]}}